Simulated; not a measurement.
{"formula": "ScPO4", "space_group": "I4_1/amd", "property": "relaxed structure and ground state", "method": {"name": "RPBE", "program": "dft", "in_general": "The crystal is relaxed with density functional theory in a plane-wave PAW code, using RPBE, a GGA functional, with spin. DFT starts from a learned potential's guess (PET-MAD or PET-OMat) where that lies near the starting structure, and from the starting structure too where the guess goes far. A few collinear magnetic orders are tried wherever a moment survives, and the relaxation keeps the starting symmetry unless such an order lowers it. All this is at 0 K, for perfectly ordered crystals, without zero-point energy, spin–orbit coupling, a Hubbard U or long-range dispersion forces."}, "values": {"volume_Å3_per_atom": 11.17, "density_g_per_cm3": 3.47, "formation_energy_eV_per_atom": -2.684, "band_gap_eV": 4.41, "least_direct_gap_eV": 4.56, "magnetic_order": "none"}, "structure": {"origin_choice": 2, "cell": {"a": 6.771, "c": 5.845}, "sites": [["Sc", "4a", 0, 0.75, 0.125], ["P", "4b", 0, 0.25, 0.375], ["O", "16h", 0, 0.0725, 0.2047]], "relaxed_in": "RPBE", "starting_structure": "a measured one from the Crystallography Open Database", "before_relaxation": {"space_group": "I4_1/amd", "origin_choice": 2, "cell": {"a": 6.589, "c": 5.806}, "sites": [["Sc", "4a", 0, 0.75, 0.125], ["P", "4b", 0, 0.25, 0.375], ["O", "16h", 0, 0.07, 0.2067]]}}, "measured": ["Measured at an unlisted temperature: a = 6.589 Å and c = 5.806 Å (Bernhard et al., American Mineralogist 83, 625, 1998; COD 9001949). The relaxed volume is 6.3% larger. In the measured cell, the relaxed fractional coordinates put every atom within 0.02 Å of its measured place."], "notes_on_the_results": {"notes": ["Relaxed ScPO₄: space group I4_1/amd, 12 atoms in the primitive cell, 11.17 Å³ per atom, 3.47 g/cm³", "Neighbours: Sc has 8 O (4 at 2.23 and 4 at 2.27 Å) [distorted ScO₈ triangular dodecahedron]. P has 4 O at 1.56 Å. O has 1 P at 1.56 Å and 2 Sc at 2.23 and 2.27 Å. The shortest Sc–Sc distance is 3.69 Å.", "Formation energy: −2.684 eV per atom, from hcp Sc (space group P6_3/mmc, ferromagnetic in RPBE, unlike the real metal), black P (space group Cmce; measured enthalpies usually start from red P or else from white P, which lies higher) and O₂ molecules.", "Magnetism: no moments survive from a start with parallel spins.", "Band gap (RPBE): 4.41 eV, indirect, from a point near k = (0, 0, 0.2) to a point near k = (0.57, 0.43, 0.43). The least direct gap is 4.56 eV, at a point near k = (0, 0, 0.17). Here k is in the reciprocal axes of the conventional cell."]}, "run_times": {"this_calculation": ["RPBE single point, 2 runs (12 atoms): 5 s (72 k-points, spin-polarised) and 5 s (7×7×7 k-mesh) on 4 vCPUs (Intel Xeon).", "RPBE relaxation (12 atoms, 72 k-points, 7 steps): 7 s on 4 vCPUs (Intel Xeon).", "RPBE single point with band energies, 2 runs (12 atoms, 4×4×4 k-mesh): 4 s (bands at 14 k-points) and 5 s (bands at 51 k-points) on 4 vCPUs (Intel Xeon).", "Together these used 1.7 vCPU-minutes."]}}